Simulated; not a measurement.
{"formula": "K2SrCr2O8", "space_group": "R-3m", "property": "Bader charges", "method": {"name": "r²SCAN, with Bader's analysis of the density", "program": "our DFT code", "known_error": "In our tests on over 100 crystals, our DFT code's and VASP's mean charges of an element differed by 0.01 e in the median, and by about 0.3 e at most, in perchlorates, where our DFT code's match a calculation with all the electrons."}, "notes": ["A Bader charge is not an oxidation state: in a salt it's usually smaller, and in an alloy it also counts how the atoms share the space.", "Our own script averages the atoms' charges, and gives any maximum of the density on a bond between two like atoms of a non-metal or metalloid to those atoms.", "The remaining notes are on the crystal's structure and ground state.", "In a chromate or an alkali metal's vanadate, the gap in r²SCAN can be too wide, as four were by 15 to 23% in our tests."], "structure": {"cell": {"a": 5.641, "c": 21.059}, "sites": [["K", "6c", 0, 0, 0.1986], ["Sr", "3a", 0, 0, 0], ["Cr", "6c", 0, 0, 0.4011], ["O", "6c", 0, 0, 0.3238], ["O", "18h", 0.1591, 0.8409, 0.5735]], "relaxed_in": "r²SCAN", "starting_structure": "a calculated one from the Materials Cloud three-dimensional crystals database, as copied in the data set Massive Atomic Diversity"}, "values": {"mean_charges_e": {"K": 0.88, "Sr": 1.71, "Cr": 2.18, "O": -0.98}, "mean_basin_volumes_Å3": {"K": 17.8, "Sr": 17.3, "Cr": 7.0, "O": 15.8}}, "ground_state": {"method": "r²SCAN", "program": "our DFT code", "energy_above_hull_meV_per_atom": 0, "magnetic_order": "none"}, "run_times": {"this_property": ["Our DFT code, r²SCAN single point with Bader charges (13 atoms, 196 k-points): 15 s on 4 vCPUs (AMD EPYC)."]}}